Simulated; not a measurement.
{"film": "amorphous In–Ga–Zn oxide (In:Ga:Zn = 4:1:1)", "defect": "one added H", "method": "Plane-wave PAW DFT in VASP 6.6.1, with the potentials In_d, Ga_d_GW, Zn, O and H, at 450 eV, in a periodic amorphous cell of about 72 metal atoms, made self-consistent at the one k-point (¼, ¼, ¼). Each run begins with a rough one in PBEsol, which in a charged cell gives a BRMIX warning, as it starts from neutral atoms. Every run is a single point at a structure that r²SCAN relaxed in our DFT code, in a cell that a learned potential had quenched. A defect's structure is a minimum from a search about one site. It needn't be the lowest there, nor its charge the stable one. The cell has one defect for about 100 O, and a uniform background cancels any charge. Its O are matched to the perfect film's by the least movement, which also names any vacant site, and a distance from the defect is from the nearest of that site and its H. r²SCAN and LAK are meta-GGAs, and HSE06 is a screened hybrid. A quadrupole coupling, as NMR sees it, is C_Q = eQV_zz/h, where V_zz is the largest principal value in size of the electric field gradient at the nucleus, with the atoms at rest and no spin. η is that tensor's asymmetry, from 0 to 1, and near 1 the sign of C_Q means little. Q is 2.85783 for ²H, −25.58 for ¹⁷O, 772 for ¹¹⁵In, 107 for ⁷¹Ga and 122 for ⁶⁷Zn, in mb (Pyykkö, Mol. Phys. 116, 1328, 2018), the last good to 8%. The cores are frozen, so their polarisation is left out. The atoms described are any H, any hydroxyl's O, the nearest metal to any H on metal and, where electrons are trapped, the nearby metal or pair of metals whose spheres gain most s electrons in r²SCAN. Beside an H, those must also match the metals that hold the electrons in our DFT code. If that leaves no O or no metal, the most changed one is added, which is that within 4 Å whose 1s level the defect moves most, up or down. In, Ga and Zn count as bonded to O within 2.65, 2.35 and 2.5 Å, and to H within 2.45, 2.2 and 2.25, and H to O within 1.3.", "film's_making": "The film is modelled by 7 cubic, periodic and stoichiometric cells of 174 atoms, with no surface and no hydrogen of their own. A learned potential cooled each from a melt, at 10 K/ps from 1,900 to 700 K, at no pressure. 1 more of this film's cells was dropped for beginning to crystallise. r²SCAN relaxed the cells to zero pressure, though a cube keeps a shear stress of about 1 GPa, and aged them: it put a vacancy (neutral, and +2) or a proton at each O, or a hydride beside each metal atom, relaxed, undid that and relaxed again, and kept any form that was over 0.04 eV lower with no O–O or metal–metal bond. A wider search can still find lower ones. A sputtered or ALD film isn't made so, and its structure may differ.", "known_errors": "Against PySCF's r²SCAN with all electrons in 11 small molecules, the gradients at In, Ga and Zn were on average 10 to 12% too small with the usual potentials, and 2 to 4% with semicore ones, which free the next s and p shells. With either they were about 4% too small at O, and 3% too large at H. In four cells of amorphous InGaZnO₄, semicore potentials raised In's by 10%, Ga's by 9% and Zn's by 4%. No value here is corrected for that. In five defects' cells with the usual potentials, a cutoff of 600 eV or four k-points moved an element's in r²SCAN by under 1% on average. No larger cell was tried, and no second code has repeated a film.", "lab_check": "Against seven measured couplings of Zn, Ga and O in crystalline oxides and hydroxides, r²SCAN's median miss was 20%, which misses our bar of 15%, LAK's 20% and HSE06's 18%. r²SCAN's were 20 to 26% too small at three Ga, 43% at the one Zn, and up to 17% too large at three O. With semicore potentials, which we tried afterwards, its median miss was 18%. We found none at In or H, or in a film.", "series": "Quadrupole couplings: added H atoms in amorphous In–Ga–Zn oxide (In:Ga:Zn = 4:1:1)", "cell": {"name": "cell 1, site 134", "atoms_with_no_defect": "In48 Ga12 Zn12 O102", "side_Å": 13.16, "film's_density_g/cm³": 6.37}, "charge": "−1", "hydrogen_is": "H on metal", "atoms_within_4_Å_of_the_defect_or_described_below,_by_their_numbers_in_this_cell,_xyz_in_Å": "H 174: 0.00 0.00 0.00; In 11: -0.50 -1.40 -1.05; In 2: -0.42 1.23 1.67; Zn 71: 1.76 0.83 -1.11; O 90: 0.77 2.23 0.02; O 128: -2.28 0.70 0.77; O 131: 0.86 -0.22 -2.44; O 137: 0.95 -2.45 0.06; O 87: -0.67 -0.71 2.50; Zn 61: 2.27 -1.37 0.98; O 123: -2.22 -0.44 -1.91; O 125: 2.96 0.32 0.28; Ga 53: -2.57 1.15 -1.07; O 164: 1.48 1.25 2.51; In 22: -2.42 -1.34 1.66; O 83: -1.84 -2.70 0.15; O 134: -1.37 2.32 -1.88; Ga 54: -0.28 3.48 -0.86; In 8: 2.41 2.62 1.31; In 18: 0.16 1.52 -3.50; O 145: -0.28 -2.92 -2.52", "about_this_form": ["This form is a minimum in r²SCAN, but not in HSE06. Relaxing it in HSE06 in our DFT code led to another structure, with a move of 0.7 Å. All values here, HSE06's included, are at r²SCAN's structure.", "This form came from a search for H on metal, which usually isn't the lowest at this charge: in r²SCAN a hydroxyl beside a metal–metal bond is often lower."], "nuclei": [{"nucleus": "²H of atom 174", "is": "an H on metal", "neighbours_(and_how_many_O_each_metal_has)": "In at 1.82 Å (5 O), In at 2.12 Å (5 O), Zn at 2.24 Å (4 O); nearest O at 2.36 and 2.51 Å", "C_Q_MHz": {"r²SCAN": 0.056, "LAK": 0.059, "HSE06": 0.058}, "η": {"r²SCAN": 0.28, "LAK": 0.28, "HSE06": 0.28}}, {"nucleus": "¹⁷O of atom 137", "is": "the most changed O within 4 Å", "neighbours_(and_how_many_O_each_metal_has)": "Zn at 1.94 Å (4 O), In at 2.09 Å (6 O), In at 2.11 Å (5 O)", "from_the_defect_Å": 2.63, "in_the_perfect_film": "Zn at 1.93 Å (4 O), In at 2.08 Å (5 O), In at 2.08 Å (6 O)", "moved_from_there_Å": 0.54, "in_the_perfect_film_in_r²SCAN": {"C_Q_MHz": 5.05, "η": 0.16}, "C_Q_MHz": {"r²SCAN": 3.79, "LAK": 3.56, "HSE06": 3.97}, "η": {"r²SCAN": 0.64, "LAK": 0.66, "HSE06": 0.63}}, {"nucleus": "¹¹⁵In of atom 11", "is": "the nearest metal to an H on metal", "neighbours": "O at 2.11, 2.13, 2.15, 2.22 and 2.27 Å; H at 1.82 Å; nearest metal Zn at 3.17 Å", "from_the_defect_Å": 1.82, "in_the_perfect_film": "O at 2.08, 2.12, 2.15, 2.21, 2.22 and 2.30 Å; nearest metal Ga at 3.06 Å", "moved_from_there_Å": 0.19, "in_the_perfect_film_in_r²SCAN": {"C_Q_MHz": -194, "η": 0.46}, "C_Q_MHz": {"r²SCAN": 215, "LAK": 216, "HSE06": 226}, "η": {"r²SCAN": 0.44, "LAK": 0.47, "HSE06": 0.44}}], "other_atoms_within_4_Å": {"columns": "the atom (and its neighbours), its distance from the defect in Å, C_Q in MHz in the perfect film in r²SCAN, the same here in r²SCAN, LAK and HSE06, and η here in r²SCAN", "rows": ["In 2 (5 O and 1 H, was 5 O) 2.12 -217 -236 -234 -249 0.55", "Zn 71 (4 O and 1 H, was 4 O) 2.24 -23.9 -25.7 -26.1 -26.5 0.96", "O 90 (In2GaZn) 2.36 -1.60 -1.97 -1.92 -2.00 0.59", "O 128 (In3Ga) 2.51 -1.62 2.47 2.39 2.54 0.37", "O 131 (In3Zn) 2.60 -2.33 -3.62 -3.43 -3.77 0.59", "O 87 (In2Zn) 2.69 5.06 4.71 4.31 4.95 0.56", "Zn 61 (4 O) 2.83 24.7 23.3 23.9 23.9 0.28", "O 123 (In2Ga) 2.96 3.84 5.08 4.68 5.34 0.36", "O 125 (In2Zn2) 2.99 -1.54 -2.27 -2.14 -2.37 0.74", "Ga 53 (4 O, was 5 O) 3.01 -17.8 24.2 24.4 24.9 0.68", "O 164 (In2Zn) 3.17 1.74 2.10 1.93 2.26 0.57", "In 22 (5 O) 3.23 226 165 164 173 0.97", "O 83 (In4) 3.27 -1.87 -2.68 -2.55 -2.79 0.36", "O 134 (In2Ga2) 3.29 -2.44 -2.61 -2.53 -2.68 0.18", "Ga 54 (5 O) 3.60 11.6 -11.4 -11.4 -11.7 0.75", "In 8 (6 O) 3.79 317 344 341 361 0.69", "In 18 (6 O) 3.82 -202 -237 -235 -250 0.88", "O 145 (In3Zn) 3.86 -1.86 -2.03 -1.92 -2.14 0.32"]}, "run_times": ["r²SCAN ground state, with core levels and field gradients, in VASP, 2 runs (174 to 175 atoms): 475 to 839 s each on 16 vCPUs (AMD EPYC, Intel Xeon).", "LAK ground state, with core levels and field gradients, in VASP (175 atoms): 857 s on 16 vCPUs (Intel Xeon).", "HSE06 ground state, with core levels and field gradients, in VASP (175 atoms): 4,270 s on 16 vCPUs (Intel Xeon)."]}